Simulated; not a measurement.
{"formula": "AlPSe4", "space_group": "C2/c", "property": "relaxed structure and formation energy", "method": {"name": "r²SCAN+rVV10", "program": "dft", "known_error": "On crystals of molecules or chains in our tests, it missed measured formation enthalpies by 0.07 eV per atom and volumes by 3% on average. Its competing phases and elements may have used one too. Put on one zero, their energies agreed within 0.13 meV per atom in nine of ten, but about one magnetic run in fifty ended in another state."}, "notes": ["The hull is built from a list of measured and predicted phases of these elements, in the same method. Most of those were relaxed by a learned potential and then loosely by DFT, which in a few left the potential's cell as it was.", "A label such as Se1 counts that element's sites, in the structure's order.", "Through its 4 Se, Al shares edges with 2 P. Through its 4 Se, P shares edges with 2 Al.", "The formation energy is relative to fcc Al, black P (measured enthalpies usually start from red P or else from white P, which lies higher) and trigonal Se.", "The gap in r²SCAN+rVV10 is typically 20 to 30% too narrow, by our tests."], "values": {"formation_energy_eV_per_atom": -0.453, "energy_above_hull_meV_per_atom": 18, "cohesive_energy_eV_per_atom": 3.47, "band_gap_eV": 1.64, "gap_is_direct": false, "least_direct_gap_eV": 1.73, "density_g_per_cm3": 3.7, "volume_Å3_per_atom": 27.99, "magnetic_order": "none", "dimensions_of_bonding": 1, "is_polar": false, "nearest_neighbours_Å": {"P–Se": 2.22, "Al–Se": 2.39}, "neighbours": {"Al": "4 Se (2 at 2.39 and 2 at 2.40 Å) [AlSe₄ tetrahedron, angles 94 to 120°]", "P": "4 Se at 2.22 Å", "Se1": "1 P at 2.22 Å and 1 Al at 2.39 Å (P–Se–Al 81°)", "Se2": "1 P at 2.22 Å and 1 Al at 2.40 Å (P–Se–Al 80°)"}, "lowest_mixture_of_other_formulas": [{"formula": "Al2Se3", "space_group": "Pnma", "share_of_atoms": 0.417, "formation_energy_eV_per_atom": -0.996, "structure_is_by_analogy": true}, {"formula": "P2Se7", "space_group": "P-1", "share_of_atoms": 0.375, "formation_energy_eV_per_atom": -0.041, "structure_is_by_analogy": true}, {"formula": "P2Se3", "space_group": "P2_1/c", "share_of_atoms": 0.208, "formation_energy_eV_per_atom": -0.069, "structure_is_by_analogy": true}], "energy_above_that_mixture_meV_per_atom": -8}, "structure": {"cell": {"a": 11.157, "b": 5.969, "c": 11.223, "beta": 115.99}, "sites": [["Al", "4e", 0, 0.0608, 0.25], ["P", "4e", 0, 0.5603, 0.25], ["Se", "8f", 0.046, 0.2113, 0.9211], ["Se", "8f", 0.1722, 0.3333, 0.2953]], "relaxed_in": "r²SCAN+rVV10", "before_relaxation": {"source": "a calculated one from the Open Quantum Materials Database", "space_group": "P-1", "cell": {"a": 6.051, "b": 6.737, "c": 11.507, "alpha": 80.4, "beta": 75.14, "gamma": 64.29}, "sites": [["Al", "2i", 0.1185, 0.245, 0.2497], ["P", "2i", 0.3813, 0.7549, 0.7504], ["Se", "2i", 0.1076, 0.6895, 0.9076], ["Se", "2i", 0.1981, 0.8194, 0.593], ["Se", "2i", 0.2402, 0.5275, 0.2781], ["Se", "2i", 0.4592, 0.0376, 0.7786]]}}, "notes_on_the_results": {"notes": ["DFT reaches this structure both by itself and after a learned potential has taken the relaxation's first steps. No distortion of lower symmetry was looked for, except any that an order of spins or orbitals brings, so the crystal may be unstable against one.", "The crystal's relaxation began in space group P-1 with 12 atoms in the primitive cell, and ended within 0.03 Å of the higher symmetry of space group C2/c.", "The strongest bonds, judged by their lengths, form chains, and the shortest contact between those is Se–Se at 3.48 Å.", "The crystal lies 18 meV per atom above another structure of this formula, one built by analogy with a form of AlPS₄, in space group P-42c. That structure has a formation energy of −0.471 eV per atom and 27.5 Å³ per atom, and is listed with 12 atoms in its primitive cell. On its own mesh of k-points, that structure's gap is 1.8 eV in r²SCAN+rVV10.", "The Al₂Se₃ in the mixture lies 5 meV per atom below a measured form, which is in space group Cc (COD 2310488).", "No moments survive from a start with parallel spins.", "The band gap is indirect, from a point near k = (0.65, 0, −0.34) to the zone-boundary point k = (1, 0, 0). The least direct gap lies at the zone-boundary point k = (1, 0, 0). Here k is in the reciprocal axes of the conventional cell."]}, "run_times": {"relaxation_and_ground_state": ["The learned potential PET-MAD, first guess at the structure, which DFT may not use (12 atoms): 19 s on 4 vCPUs (AMD EPYC).", "r²SCAN+rVV10 single point, 2 runs (12 atoms, spin-polarised): 8 s (32 k-points) and 8 s (24 k-points) on 16 vCPUs (AMD EPYC).", "r²SCAN+rVV10 relaxation, 5 runs (12 atoms): from 8 s (18 k-points, 6 steps) to 17 s (140 k-points, 2 steps) on 16 vCPUs (AMD EPYC), summing to 66 s.", "r²SCAN+rVV10 single point with band energies, 3 runs (12 atoms, 32 k-points): from 8 s (bands at 15 k-points) to 16 s (bands at 112 k-points) on 16 vCPUs (AMD EPYC), summing to 33 s.", "Together these used 32 vCPU-minutes."]}}